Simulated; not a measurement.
{"series": "The ions of TiCl₄₋ₙ(NCO)ₙ, in the gas", "what_changes": "the number of Cl ligands that NCO replaces, n", "about": "These values are gathered from the members' own records, and the series may have further members that aren't given here. A pair of members is compared in the methods that have both. The methods disagree on it if two put it in opposite orders, each by more than any stated margin, and it's otherwise too close to tell if one is within that margin. Signs are counted likewise. A percentage is null where the mean size is within the margin. Agreement between methods doesn't show that they're right.", "quantities": [{"quantity": "the vertical ionisation energy, in eV", "methods_and_checks": ["Single points in PySCF, in a triple-zeta basis with diffuse functions (quadruple zeta for CCSD(T)), on ωB97X-D3(BJ) structures, with a shared spin–orbit shift and, unless the value is vertical, zero-point energy. A member may never have been made. The check that follows covers only the members that are marked as within it. On 24 measured vertical ionisation energies of transition metals' compounds (d⁰ and d¹⁰ halides and oxides, metallocenes and two carbonyls), ωB97M-V is off by a mean of 0.22 eV (2.3%), which passes the limit of 5% that was set beforehand, as do its trends."], "members": [{"member": "TiCl4", "note": "It's within the check.", "ωB97M-V": 11.83, "PBE0-D3(BJ)": 11.47, "r²SCAN-D4": 11.17, "B2GP-PLYP-D3(BJ)": 11.67, "CCSD(T)": 11.81}, {"member": "TiCl3(NCO)", "ωB97M-V": 11.4, "PBE0-D3(BJ)": 11.1, "r²SCAN-D4": 10.82, "B2GP-PLYP-D3(BJ)": 11.46, "CCSD(T)": 11.4}, {"member": "Ti(NCO)4", "ωB97M-V": 11.02, "PBE0-D3(BJ)": 10.57, "r²SCAN-D4": 10.13, "B2GP-PLYP-D3(BJ)": 10.8}], "agreement": {"margin": 0.05, "all methods": {"on_each_member's_sign": {"agree": 3, "disagree": 0}, "on_each_pair's_order": {"agree": 3, "disagree": 0}}, "PBE0-D3(BJ) against ωB97M-V": {"on_each_member's_sign": {"agree": 3, "disagree": 0}, "on_each_pair's_order": {"agree": 3, "disagree": 0}, "mean_difference": -0.37, "mean_absolute_difference_as_percent_of_the_mean_size": 3.2, "mean_absolute_difference_in_changes_between_members_as_percent_of_their_mean_size": 18.5}, "r²SCAN-D4 against ωB97M-V": {"on_each_member's_sign": {"agree": 3, "disagree": 0}, "on_each_pair's_order": {"agree": 3, "disagree": 0}, "mean_difference": -0.71, "mean_absolute_difference_as_percent_of_the_mean_size": 6.2, "mean_absolute_difference_in_changes_between_members_as_percent_of_their_mean_size": 38.3}, "B2GP-PLYP-D3(BJ) against ωB97M-V": {"on_each_member's_sign": {"agree": 3, "disagree": 0}, "on_each_pair's_order": {"agree": 3, "disagree": 0}, "mean_difference": -0.107, "mean_absolute_difference_as_percent_of_the_mean_size": 1.3, "mean_absolute_difference_in_changes_between_members_as_percent_of_their_mean_size": 34.6}, "CCSD(T) against ωB97M-V": {"on_each_member's_sign": {"agree": 2, "disagree": 0}, "on_each_pair's_order": {"agree": 1, "disagree": 0}, "mean_difference": -0.01, "mean_absolute_difference_as_percent_of_the_mean_size": 0.1, "mean_absolute_difference_in_changes_between_members_as_percent_of_their_mean_size": 4.7}}}, {"quantity": "the adiabatic ionisation energy, in eV", "methods_and_checks": ["Single points in PySCF, in a triple-zeta basis with diffuse functions (quadruple zeta for CCSD(T)), on ωB97X-D3(BJ) structures, with a shared spin–orbit shift and, unless the value is vertical, zero-point energy. A member may never have been made. Each ion has the lowest form that any start reached. Other isomers weren't searched for, and may lie lower. The check that follows covers only the members that are marked as within it. On 23 measured adiabatic ionisation energies of transition metals' compounds (small oxides, carbonyls, Cp compounds and three monofluorides), ωB97M-V is off by a mean of 0.22 eV (2.9%), which passes the limit of 5% that was set beforehand, as do its trends."], "members": [{"member": "TiCl4", "ωB97M-V": 11.32, "PBE0-D3(BJ)": 11.15, "r²SCAN-D4": 11.11, "B2GP-PLYP-D3(BJ)": 11.29, "CCSD(T)": 11.39}, {"member": "TiCl3(NCO)", "ωB97M-V": 10.94, "PBE0-D3(BJ)": 10.87, "r²SCAN-D4": 10.74, "B2GP-PLYP-D3(BJ)": 11.01, "CCSD(T)": 10.97}, {"member": "Ti(NCO)4", "note": "In r²SCAN-D4 the adiabatic ionisation energy is above the vertical one, by up to 0.16 eV in electronic energy, which a method's own lowest structures and states couldn't give. These are single points on ωB97X-D3(BJ)'s, so at least one of the two values is poor there.", "ωB97M-V": 10.59, "PBE0-D3(BJ)": 10.46, "r²SCAN-D4": 10.25, "B2GP-PLYP-D3(BJ)": 10.65}], "agreement": {"margin": 0.05, "all methods": {"on_each_member's_sign": {"agree": 3, "disagree": 0}, "on_each_pair's_order": {"agree": 3, "disagree": 0}}, "PBE0-D3(BJ) against ωB97M-V": {"on_each_member's_sign": {"agree": 3, "disagree": 0}, "on_each_pair's_order": {"agree": 3, "disagree": 0}, "mean_difference": -0.123, "mean_absolute_difference_as_percent_of_the_mean_size": 1.1, "mean_absolute_difference_in_changes_between_members_as_percent_of_their_mean_size": 13.7}, "r²SCAN-D4 against ωB97M-V": {"on_each_member's_sign": {"agree": 3, "disagree": 0}, "on_each_pair's_order": {"agree": 3, "disagree": 0}, "mean_difference": -0.25, "mean_absolute_difference_as_percent_of_the_mean_size": 2.3, "mean_absolute_difference_in_changes_between_members_as_percent_of_their_mean_size": 19.2}, "B2GP-PLYP-D3(BJ) against ωB97M-V": {"on_each_member's_sign": {"agree": 3, "disagree": 0}, "on_each_pair's_order": {"agree": 3, "disagree": 0}, "mean_difference": 0.0333, "mean_absolute_difference_as_percent_of_the_mean_size": 0.5, "mean_absolute_difference_in_changes_between_members_as_percent_of_their_mean_size": 13.7}, "CCSD(T) against ωB97M-V": {"on_each_member's_sign": {"agree": 2, "disagree": 0}, "on_each_pair's_order": {"agree": 1, "disagree": 0}, "mean_difference": 0.05, "mean_absolute_difference_as_percent_of_the_mean_size": 0.4, "mean_absolute_difference_in_changes_between_members_as_percent_of_their_mean_size": 10.5}}}, {"quantity": "the adiabatic electron affinity, in eV", "methods_and_checks": ["Single points in PySCF, in a triple-zeta basis with diffuse functions (quadruple zeta for CCSD(T)), on ωB97X-D3(BJ) structures, with a shared spin–orbit shift and, unless the value is vertical, zero-point energy. A member may never have been made. Each ion has the lowest form that any start reached. Other isomers weren't searched for, and may lie lower. The check that follows covers only the members that are marked as within it. On 36 measured adiabatic electron affinities of transition metals' compounds (mostly oxides and carbonyls, with only two halides), ωB97M-V is off by a mean of 0.20 eV (9.8%), which passes the limit of 12% that was set beforehand, as do its trends."], "members": [{"member": "TiCl4", "note": "ωB97M-V is 0.38 eV from CCSD(T) for this value, so the main value is unsure. CCSD(T) is unsure, since its triples move it by 0.69 eV for this value.", "ωB97M-V": 3.11, "PBE0-D3(BJ)": 2.84, "r²SCAN-D4": 2.45, "B2GP-PLYP-D3(BJ)": 2.64, "CCSD(T)": 2.73}, {"member": "TiCl3(NCO)", "note": "CCSD(T) is unsure, since its triples move it by 0.66 eV for this value.", "ωB97M-V": 3.11, "PBE0-D3(BJ)": 2.83, "r²SCAN-D4": 2.44, "B2GP-PLYP-D3(BJ)": 2.68, "CCSD(T)": 2.78}, {"member": "Ti(NCO)4", "ωB97M-V": 3.15, "PBE0-D3(BJ)": 2.86, "r²SCAN-D4": 2.47, "B2GP-PLYP-D3(BJ)": 2.81}], "agreement": {"margin": 0.05, "all methods": {"on_each_member's_sign": {"agree": 3, "disagree": 0}, "on_each_pair's_order": {"agree": 0, "disagree": 0, "too_close_to_tell": 3}}, "PBE0-D3(BJ) against ωB97M-V": {"on_each_member's_sign": {"agree": 3, "disagree": 0}, "on_each_pair's_order": {"agree": 0, "disagree": 0, "too_close_to_tell": 3}, "mean_difference": -0.28, "mean_absolute_difference_as_percent_of_the_mean_size": 9.0, "mean_absolute_difference_in_changes_between_members_as_percent_of_their_mean_size": null}, "r²SCAN-D4 against ωB97M-V": {"on_each_member's_sign": {"agree": 3, "disagree": 0}, "on_each_pair's_order": {"agree": 0, "disagree": 0, "too_close_to_tell": 3}, "mean_difference": -0.67, "mean_absolute_difference_as_percent_of_the_mean_size": 21.5, "mean_absolute_difference_in_changes_between_members_as_percent_of_their_mean_size": null}, "B2GP-PLYP-D3(BJ) against ωB97M-V": {"on_each_member's_sign": {"agree": 3, "disagree": 0}, "on_each_pair's_order": {"agree": 0, "disagree": 0, "too_close_to_tell": 3}, "mean_difference": -0.413, "mean_absolute_difference_as_percent_of_the_mean_size": 13.2, "mean_absolute_difference_in_changes_between_members_as_percent_of_their_mean_size": null}, "CCSD(T) against ωB97M-V": {"on_each_member's_sign": {"agree": 2, "disagree": 0}, "on_each_pair's_order": {"agree": 0, "disagree": 0, "too_close_to_tell": 1}, "mean_difference": -0.355, "mean_absolute_difference_as_percent_of_the_mean_size": 11.4, "mean_absolute_difference_in_changes_between_members_as_percent_of_their_mean_size": null}}}, {"quantity": "the peak of the total cross section for ionisation by electrons, in Å²", "methods_and_checks": ["The binary-encounter-Bethe (BEB) model, on PySCF's Hartree–Fock orbitals with its threshold moved to DFT's ionisation energy, or on G₀W₀'s levels from ωB97X-D3(BJ). Both have core potentials beyond Ne. On 1 measured peak cross section of a transition metal's compound, BEB on Hartree–Fock's levels is off by 0.30 Å² (2.0%), but that is too few to judge."], "members": [{"member": "TiCl4", "BEB on Hartree–Fock's levels": 14.7, "BEB on G₀W₀'s levels": 16.5}, {"member": "TiCl3(NCO)", "BEB on Hartree–Fock's levels": 15.3, "BEB on G₀W₀'s levels": 17.6}, {"member": "Ti(NCO)4", "BEB on Hartree–Fock's levels": 18.3, "BEB on G₀W₀'s levels": 21.3}], "agreement": {"BEB on G₀W₀'s levels against BEB on Hartree–Fock's levels": {"on_each_member's_sign": {"agree": 3, "disagree": 0}, "on_each_pair's_order": {"agree": 3, "disagree": 0}, "mean_difference": 2.37, "mean_absolute_difference_as_percent_of_the_mean_size": 14.7, "mean_absolute_difference_in_changes_between_members_as_percent_of_their_mean_size": 33.3}}}, {"quantity": "the mean static electronic polarisability, in Å³", "methods_and_checks": ["ωB97M-V without its VV10 term, in PySCF, with all electrons in x2c-TZVPPall and diffuse functions. The polarisability is the electronic part alone, from the dipole in small static fields. The check that follows covers only the members that are marked as within it. On 16 measured polarisabilities (of hydrides, halides, three metallocenes and OsO4), ωB97M-V is off by a mean of 0.31 Å³ (3.6%), which passes the limit of 6% that was set beforehand, as do its trends."], "members": [{"member": "TiCl4", "ωB97M-V": 13.9}, {"member": "TiCl3(NCO)", "ωB97M-V": 15.7}, {"member": "Ti(NCO)4", "ωB97M-V": 21.1}]}]}